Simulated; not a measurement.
{"formula": "LaCuAsO", "space_group": "P4/nmm", "property": "optical response and colour of a metal", "method": {"name": "r²SCAN", "program": "dft", "known_error": "In our tests on 21 metals, its reflectance near 633 nm missed the measured one by 4 percentage points in the median, but by 19 to 28 in copper, TiN and AuAl₂, and in an earlier test by 38 in VN."}, "notes": ["The spectrum is that of independent particles, without local fields or spin–orbit coupling. The free electrons' damping isn't calculated, but taken as 0.1 eV. The transitions between bands are smeared by 0.1 eV, and their lifetimes, which would smooth peaks and dips, are left out.", "A reflectance is a flat surface's at normal incidence, and the colour is that of its mirror reflection in daylight. They and ε are means over polarisations. The film is free-standing and has that mean ε, and the sunlight is AM1.5G. The sphere is far smaller than the wavelength, and a value for a range is a mean over photon energy.", "r²SCAN puts the filled d bands of Cu too high, so any transitions from them begin too low, in a true metal by some tenths of an eV. r²SCAN misplaces the f levels of La, so the transitions from or to them are unreliable.", "The lowest plasmon is taken as the first energy at which ε₁ rises through zero with an ε₂ under 2, or under 5 if that zero is sharp. The strongest peak of energy loss can lie far higher."], "structure": {"origin_choice": 2, "cell": {"a": 4.095, "c": 8.586}, "sites": [["La", "2c", 0.25, 0.25, 0.3584], ["Cu", "2a", 0.75, 0.25, 0], ["As", "2c", 0.25, 0.25, 0.848], ["O", "2b", 0.75, 0.25, 0.5]], "relaxed_in": "r²SCAN", "starting_structure": "a calculated one from the Open Quantum Materials Database"}, "values": {"unscreened_plasma_energy_of_free_electrons_eV": 3.32, "least_unscreened_plasma_energy_over_polarisations_eV": 0.84, "polarisation_of_plasmon_and_onset": "across c", "lowest_plasmon_eV": 1.47, "interband_onset_eV": null, "width_of_clear_window_above_plasmon_eV": 0.56, "reflectance_percent": {"450 nm": 28, "550 nm": 28, "633 nm": 22, "650 nm": 21}, "permittivity_at_633_nm": {"ε1": 8.2, "ε2": 0.94}, "interband_ε2": {"0.5 eV": 18, "0.75 eV": 3.5, "1 eV": 0.5, "1.25 eV": 0.42, "1.5 eV": 0.49, "2 eV": 1.0, "3 eV": 6.4, "5 eV": 6.1}, "colour_CIELAB": {"L*": 59, "a*": -3, "b*": -3, "C*": 5}, "sunlight_absorbed_by_an_opaque_piece_percent": 62, "daylight_through_a_10_nm_film_percent": 60, "width_of_hyperbolic_range_eV": 0.71, "absorption_of_a_small_sphere_in_water_um2_per_um3": {"400 to 700 nm": 5.6, "700 to 1350 nm": 15}, "mean_interband_ε2_from_800_to_2500_nm": 3.5}, "ground_state": {"method": "r²SCAN", "program": "dft", "energy_above_hull_meV_per_atom": 0, "magnetic_order": "none"}, "notes_on_the_results": {"notes": ["The free electrons' plasma energy is 3.32 eV (4.0 across c and 0.8 along c). The plasmon is given for light polarised across c, where the crystal conducts best. With the transitions between bands, the lowest plasmon lies at 1.47 eV, where that polarisation's ε₁ rises through zero and ε₂, with the free electrons' part, is 0.69. By axis, the lowest plasmons are: 1.47 eV across c and 7.82 eV (a zero at 0.21 eV is too damped) along c.", "Up to 8 eV, the mean ε₂ of the transitions between bands has local peaks of 17 at 0.5 eV, 12 at 3.5 eV and 8.3 at 6.2 eV. For light polarised across c, the ε₂ of the transitions between bands is already over 1 at 0.3 eV, the lowest energy that is looked at, so no onset is given. But it falls under 1 higher up. Counting only energies below 5 eV, it stays there longest from 0.89 eV, and that stretch ends at 2.03 eV. It stays under 1 from the plasmon up to 2.03 eV, which is a clear window of 0.56 eV.", "At 633 nm, by axis, ε is 6.0 + 0.66i across c and 13 + 1.5i along c. Depending on the polarisation, it reflects 18% across c and 32% along c, a contrast of 14 points.", "Between 0.5 and 5 eV, a small sphere of it in water absorbs with its most prominent peak at 1.27 eV, where its cross-section for each volume is 97 μm² per μm³ and ε is −3.5 + 0.93i for the polarisation that absorbs most. The sphere's plasmon needs ε₁ near −3.5 and a small ε₂.", "From 0.70 eV to 1.41 eV the crystal is hyperbolic: ε₁ is negative for one polarisation and positive for another, and in both larger in size than ε₂. The loss matters least at 1.03 eV, where ε is −11 + 1.7i across c and 8.1 + 0.95i along c. Its lower end is set by the positive ε₁, and just beyond it ε is 3.5 + 3.7i along c. Its upper end is set by the negative ε₁, and just beyond it ε is −0.70 + 0.73i across c."]}, "run_times": {"this_property": ["r²SCAN single point with independent-particle optics (8 atoms, 432 k-points, 119 bands, k·p interpolation between the k-points): 98 s on 4 vCPUs (AMD EPYC)."]}}